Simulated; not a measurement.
{"formula": "KLiThSe3", "space_group": "Cmcm", "property": "effective masses", "method": {"name": "r²SCAN+rVV10 without spin–orbit coupling or phonons, as the bare bands' conductivity masses, averaged over each edge's carriers at 300 K", "program": "The DFT code and BoltzTraP2 26.3.1", "known_error": "We have no test on the bands of thorium, whose masses depend strongly on the functional."}, "notes": ["A carrier's mass is the harmonic mean over directions.", "The distance to the next band is the least at one k-point, among the states within 0.1 eV of the edge.", "In reality an actinide's 5f bands are much changed by spin–orbit coupling and by correlation, which are left out, so the figures for any edge that is made of them are only a rough guide.", "Coordinates of k are in the reciprocal axes of the conventional cell.", "The remaining notes are on the crystal's structure and ground state.", "The gap in r²SCAN+rVV10 is typically 20 to 30% too narrow, by our tests."], "values": {"electron_mass_mₑ": 0.86, "electron_masses_by_direction_mₑ": {"along a": 0.56, "along b": 0.88, "along c": 1.8}, "electron_density_of_states_mass_mₑ": 0.91, "effective_density_of_conduction_states_at_300_K_per_cm3": 2.2e+19, "conduction_bottom_at": "zone-boundary point k = (0, 1, 0)", "distance_to_the_next_conduction_band_eV": 0.13, "hole_mass_mₑ": 2.0, "hole_masses_by_direction_mₑ": {"along a": 1.5, "along b": 1.7, "along c": 3.9}, "hole_density_of_states_mass_mₑ": 8.1, "effective_density_of_valence_states_at_300_K_per_cm3": 5.8e+20, "valence_top_at": "near k = (0.11, 0, 0.46)", "distance_to_the_next_valence_band_eV": 0.0}, "structure": {"cell": {"a": 4.311, "b": 14.001, "c": 11.159}, "sites": [["K", "4c", 0, 0.2569, 0.25], ["Li", "4c", 0, 0.5355, 0.25], ["Th", "4a", 0, 0, 0], ["Se", "4c", 0, 0.9372, 0.25], ["Se", "8f", 0, 0.3687, 0.5595]], "relaxed_in": "r²SCAN+rVV10", "starting_structure": "a calculated one from the Open Quantum Materials Database"}, "ground_state": {"method": "r²SCAN+rVV10", "program": "dft", "energy_above_hull_meV_per_atom": 2, "magnetic_order": "none"}, "notes_on_the_results": {"notes": ["The valence band comes within 0.02 eV of its top at the zone-boundary point k = (0, 0, 0.5) too.", "Two bands meet at the valence top, to within 5 meV.", "The interpolation failed our checks on a uniform k-mesh of 160 points, so these masses are from one of 432, with any finer points near the band edges."]}, "run_times": {"this_property": ["r²SCAN+rVV10 single point with band energies, 12 runs (12 atoms, 24 k-points): from 9 s (bands at 42 k-points) to 56 s (bands at 747 k-points) on 16 vCPUs (Intel Xeon), summing to 6.2 min.", "r²SCAN+rVV10 single point with band energies, 2 runs (12 atoms, 24 k-points, bands at 1 k-point): 11 to 19 s each on 4 vCPUs (Intel Xeon).", "BoltzTraP2, band interpolation and Boltzmann transport (12 atoms, 8 bands, 661 irreducible k-points): 16 s on 4 vCPUs (AMD EPYC).", "BoltzTraP2, band interpolation and Boltzmann transport (12 atoms, 8 bands, 1,902 irreducible k-points): 68 s on 32 vCPUs (AMD EPYC).", "Together these used 2.3 vCPU-hours."]}}